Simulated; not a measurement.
{"formula": "Na3Sc3PuS8", "space_group": "R-3m", "property": "relaxed structure and formation energy", "method": {"name": "r²SCAN", "program": "dft", "known_error": "On compounds of Pa to Cm in our tests, with or without rVV10, it missed over 50 measured formation enthalpies by 0.07 to 0.08 eV per atom and 147 volumes by 2.2% on average."}, "notes": ["A learned potential took the relaxation's first steps, and DFT finished it. No distortion of lower symmetry was looked for, except any that an order of spins or orbitals brings, so the crystal may be unstable against one.", "The values with spin–orbit coupling rest on a further run, with no atom moved and the spins started along c. All the others leave it out. With Pa to Cm we haven't tested the coupling's effect on the formation energy against measurement, and it can differ much between functionals and between programs.", "The hull is built from a list of measured and predicted phases of these elements, in the same method. Most of those were relaxed by a learned potential and then loosely by DFT, which in a few left the potential's cell as it was.", "In our tests the cohesive energies of 22 transition metals missed by 0.4 eV per atom on average, and a compound carries its elements' errors in proportion.", "In our tests the cohesive energies of Th to Cm missed by up to 1 eV per atom.", "The density takes Pu's mass number as 244.", "A label such as S1 counts that element's sites, in the structure's order.", "The formation energy is relative to bcc Na, hcp Sc (ferromagnetic in r²SCAN, unlike the real metal; the moments lower that metal by about 40 meV per Sc atom), distorted δ-Pu (not its usual form, antiferromagnetic in r²SCAN, unlike the real metal) and orthorhombic S₈.", "Our list of phases has no other structure of this formula, so none was compared.", "A partly filled 5f shell has several states in r²SCAN, and a calculation can end in one that is up to 0.1 eV per atom above the lowest, with another gap and another ranking of the magnetic orders.", "The moments on plutonium are the spins alone, without the orbital moment, which opposes the spin and is usually as large or larger. The real moments on plutonium, and their order, may be quite different, or they may vanish.", "Plutonium has no stable isotope, so this crystal is radioactive.", "With spin–orbit coupling a gap in r²SCAN is usually too narrow, so it needn't be nearer the real one than the gap without.", "r²SCAN can choose the wrong magnetic order, or give one to a crystal that really has none."], "caution": "Some of these results are doubtful; see the notes after them.", "structure": {"cell": {"a": 7.6, "c": 19.816}, "sites": [["Na", "9d", 0.5, 0, 0.5], ["Sc", "9e", 0.5, 0, 0], ["Pu", "3a", 0, 0, 0], ["S", "6c", 0, 0, 0.2611], ["S", "18h", 0.1619, 0.8381, 0.5942]], "relaxed_in": "r²SCAN", "before_relaxation": {"source": "a calculated one from the Alexandria database", "space_group": "R-3m", "cell": {"a": 7.601, "c": 20.057}, "sites": [["Na", "9d", 0.5, 0, 0.5], ["Sc", "9e", 0.5, 0, 0], ["Pu", "3a", 0, 0, 0], ["S", "6c", 0, 0, 0.2615], ["S", "18h", 0.1625, 0.8375, 0.5949]]}}, "values": {"formation_energy_eV_per_atom": -1.951, "energy_above_hull_meV_per_atom": 30, "cohesive_energy_eV_per_atom": 4.76, "band_gap_eV": 0.75, "gap_is_direct": false, "least_direct_gap_eV": 0.92, "density_g_per_cm3": 3.54, "volume_Å3_per_atom": 22.03, "magnetic_order": "ferromagnetic", "kind_of_order_is_decided_in_this_method": false, "net_moment_μB_per_formula_unit": 4.0, "formation_energy_with_spin_orbit_eV_per_atom": -1.958, "band_gap_with_spin_orbit_eV": 0.55, "dimensions_of_bonding": 3, "is_polar": false, "nearest_neighbours_Å": {"Sc–S": 2.6, "Pu–S": 2.67, "Na–S": 2.88}, "neighbours": {"Na": "6 S (2 at 2.88 and 4 at 2.91 Å) [NaS₆ octahedron, angles 82 to 98°]", "Sc": "6 S (4 at 2.60 and 2 at 2.62 Å) [ScS₆ octahedron, angles 86 to 94°]", "Pu": "6 S at 2.67 Å [PuS₆ octahedron, angles 86 to 94°]", "S1": "3 Sc at 2.62 Å and 3 Na at 2.88 Å", "S2": "2 Sc at 2.60 Å, 1 Pu at 2.67 Å and 2 Na at 2.91 Å"}, "shortest_distances_of_other_pairs_Å": {"Na–Na": 3.8, "Sc–Sc": 3.8, "Sc–Pu": 3.8, "Na–Sc": 3.96, "Na–Pu": 3.96}, "lowest_mixture_of_other_formulas": [{"formula": "NaScS2", "space_group": "R-3m", "share_of_atoms": 0.8, "formation_energy_eV_per_atom": -2.018, "structure_is_from": "the Materials Project"}, {"formula": "Pu3S5", "space_group": "Pnma", "share_of_atoms": 0.133, "formation_energy_eV_per_atom": -2.052, "structure_is_by_analogy": true}, {"formula": "PuS3", "space_group": "P2_1/m", "share_of_atoms": 0.067, "formation_energy_eV_per_atom": -1.395, "structure_is_by_analogy": true}], "energy_above_that_mixture_meV_per_atom": 30}, "notes_on_the_results": {"notes": ["Through its 6 S, Na shares edges with 4 Na, 4 Sc and 2 Pu, and corners with 6 Sc. Through its 6 S, Sc shares edges with 4 Na, 4 Sc and 2 Pu, and corners with 6 Na. Through its 6 S, Pu shares edges with 6 Na and 6 Sc.", "The magnetic order is undecided, since the lowest states are too close to rank with confidence.", "The gap depends on the order: in r²SCAN and on the same k-points, another state, with opposed spins and no net moment, has a gap that is 0.19 eV wider.", "The band gap is indirect, from Γ to the zone-boundary point k = (0, 0.5, 1). Both edges of the gap belong to the majority spin. The least direct gap within one spin lies at the zone-boundary point k = (0.5, 0, 0.5). r²SCAN puts the filled 5f levels of plutonium too high and the empty ones too low, so the real gap may be much wider than r²SCAN's. Here k is in the reciprocal axes of the conventional cell."]}, "run_times": {"relaxation_and_ground_state": ["The learned potential PET-OMat, first guess at the structure, which DFT may not use (15 atoms): 10 s on 4 vCPUs (AMD EPYC).", "r²SCAN single point, 3 runs (15 atoms, spin-polarised): from 52 s (50 k-points, light settings) to 4.1 min (3×3×3 k-mesh) on 4 vCPUs (Intel Xeon), summing to 7.0 min.", "r²SCAN single point, 9 runs (spin-polarised): from 30 s (15 atoms, 5×5×5 k-mesh) to 2.3 min (30 atoms, 64 k-points) on 16 vCPUs, summing to 10 min.", "r²SCAN relaxation, 2 runs (spin-polarised, 6 steps): 77 s (15 atoms, 4×4×4 k-mesh) and 2.2 min (30 atoms, 30 k-points) on 16 vCPUs (Intel Xeon).", "r²SCAN single point with band energies, 3 runs (15 atoms, spin-polarised): from 43 s (48 k-points, bands at 12 k-points) to 75 s (5×5×5 k-mesh, bands at 136 k-points) on 16 vCPUs (Intel Xeon), summing to 3.0 min.", "r²SCAN+SOC single point with band energies, 2 runs (15 atoms, 48 k-points): 2.4 min (bands at 12 k-points) and 5.7 min (with a search for the band edges over many further k-points) on 16 vCPUs.", "Together these used 7.1 vCPU-hours."]}}